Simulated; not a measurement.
{"material": "R-3c Ga₂O₃(0001) on P-6m2 WN(0001)", "what": "A dielectric film's permittivity, and the inverse capacitance of its ideal interface, calculated in r²SCAN+rVV10", "check_against_measurements": "The interface capacitance from this method failed its check against measurements, so it is only an ideal, abrupt interface's and shouldn't be taken for a real device's. On six measured capacitors it did worse than guessing, being about 60 m²/F too low for two of amorphous Al₂O₃, for which sapphire stood in, and from 7 too low to 9 too high for the others. The permittivities were far better than guessing, but also missed the bars that were set beforehand: the static one through a few crystals with soft modes, and the electronic one narrowly.", "cell": {"method": "Both lattices are from r²SCAN+rVV10 in VASP, and the electrode is strained to fit the film. This is the pair's smallest fit, whose faces needn't be those that would grow. The learned potential PET-MAD, with D3's dispersion, relaxed 32 placings and chose the endings and how the two lie. r²SCAN+rVV10 in our DFT code then relaxed the stack to 0.01 eV/Å, within any symmetry that it nearly had, and with the electrode's last 3 Å held where that potential left it. The DFT runs have no spin. It wasn't searched for unstable modes, and nothing tests whether the two would react.", "film": {"bulk_lattice_lengths_A": [4.985, 4.985, 13.421], "atoms": 50, "thickness_between_outer_atoms_A": 20.6, "plane_at_the_interface_before_relaxing": "1 Ga"}, "electrode": {"bulk_lattice_lengths_A": [2.845, 2.845, 2.888], "atoms": 24, "thickness_between_outer_atoms_A": 9.7, "plane_at_the_interface_before_relaxing": "3 W", "strain_in_the_plane": "+1.2% and +1.2%"}, "shortest_distance_across": "2.31 Å, from the electrode's W to the film's O"}, "with_frozen_ions": {"method": "r²SCAN+rVV10, with electrons and then holes drawn in by a charged sheet over the film. The ions are frozen.", "program": "our DFT code", "no_value": "The gate changed the filling of the film's own levels by more than our limit, which is 2% of the added carriers, with both electrons and holes. That says nothing of a real stack's leakage, since this functional's gaps are too narrow and the levels may belong to the film's cut faces."}, "bulk_crystal": {"method": "The dielectric response of the film's bulk crystal in r²SCAN+rVV10, along the film's normal, at 0 K and in a fixed cell", "program": "our DFT code", "known_error": "Against measurements, the electronic value was 5% too high on average (41 crystals). The static one was a median of 5% off (43), but up to 60% too high where a mode is soft, and over three times too high in rutile.", "pressure_at_this_lattice_GPa": -1.2, "static_permittivity": 17.9, "electronic_permittivity": 3.95}, "structure": {"about": "As relaxed above. The first 50 atoms are the film's.", "cell_in_the_plane_A": [[4.985, 0.0], [-2.493, 4.318]], "symbols": "Ga O O O Ga Ga O O O Ga Ga O O O Ga Ga O O O Ga Ga O O O Ga Ga O O O Ga Ga O O O Ga Ga O O O Ga Ga O O O Ga Ga O O O Ga N W N W N W N W N W N W N W N W N W N W N W N W", "positions_A": "2.49 4.32 38.27; 1.77 0.06 38.17; 4.05 1.50 38.17; 1.66 2.75 38.17; 0.00 2.88 37.29; 2.49 1.44 36.93; 0.77 4.22 35.93; -1.55 2.87 35.93; 0.77 1.54 35.93; 4.98 0.00 35.06; 0.00 2.88 34.52; 1.72 3.01 33.68; -0.98 4.31 33.68; 4.23 1.32 33.68; 2.49 1.44 32.88; 2.49 4.32 32.26; 3.25 2.75 31.45; 0.98 1.44 31.45; 3.25 0.13 31.45; 0.00 2.88 30.64; 2.49 1.44 30.04; -0.76 1.57 29.21; 1.51 2.88 29.21; -0.76 4.19 29.21; 2.49 4.32 28.41; 0.00 2.88 27.81; 0.75 1.31 26.98; 0.98 4.31 26.98; 3.25 3.01 26.98; 2.49 1.44 26.17; 2.49 4.32 25.58; 1.73 0.13 24.75; 4.00 1.44 24.75; 1.74 2.75 24.75; 0.00 2.88 23.95; 2.49 1.44 23.34; 0.76 4.19 22.52; -1.52 2.88 22.52; 0.75 1.57 22.52; 0.00 0.00 21.72; 0.00 2.88 21.12; 1.73 2.98 20.27; -0.95 4.32 20.27; -0.78 1.33 20.27; 2.49 1.44 19.31; -2.50 4.32 18.97; 3.18 2.82 18.03; 0.95 1.34 18.03; 3.35 0.15 18.03; 0.00 2.88 17.63; 2.49 1.44 6.00; 3.32 2.88 7.11; 2.49 1.44 8.66; 3.32 2.88 10.02; 2.49 1.44 11.43; -1.64 2.88 12.87; 2.49 1.44 14.27; 3.25 2.87 15.72; 0.00 2.88 6.00; 0.83 4.32 7.11; 0.00 2.88 8.66; 0.83 4.31 10.02; 0.00 2.88 11.43; 0.82 4.30 12.87; 0.00 2.88 14.30; 3.35 0.06 15.72; 2.49 4.32 6.00; 0.83 1.44 7.11; 2.49 4.32 8.66; 0.83 1.44 10.02; 2.49 4.32 11.44; 0.82 1.45 12.87; 2.49 4.32 14.28; 0.87 1.38 15.72"}, "run_times": ["structure search with the learned potential PET-MAD and D3 (74 atoms): 146 s on 16 vCPUs (Intel Xeon).", "r²SCAN+rVV10 relaxation of the stack in our DFT code (74 atoms): 97 s on 16 vCPUs (AMD EPYC).", "r²SCAN+rVV10 gating of the stack with frozen ions in our DFT code, 2 runs (74 atoms): 146 to 170 s each on 16 vCPUs (AMD EPYC).", "r²SCAN+rVV10 dielectric response of the bulk crystal in our DFT code (10 atoms): 63 s on 16 vCPUs (AMD EPYC)."]}